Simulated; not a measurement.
{"formula": "Ag2SnTe2S", "space_group": "Cmc2_1", "property": "point defect", "of": {"defect": "Ag vacancy"}, "method": {"name": "HSE06 supercell at one k-point, with the atoms held where r²SCAN+rVV10 left them after a search in PBEsol, and corrected for its size", "program": "VASP 6.6.1, with our DFT code for the band gap and the permittivities, and pydefect 0.10.1 for the correction"}, "notes": ["A shallow level's depth isn't the hybrid's own, since the model takes its mass and permittivity from the study in r²SCAN.", "The remaining notes are on the crystal's structure and ground state.", "r²SCAN+rVV10 puts Cu's and Ag's filled d levels too high, so such a compound's gap is typically 0.6 to 1.1 eV too narrow, and can close."], "caution": "Some of these results are doubtful; see the notes after them.", "values": {"host_band_gap_eV": 0.59, "stable_charges": [0, -1], "transition_levels": [{"charges": "0/-1", "above_valence_band_eV": 0.07, "below_conduction_band_eV": 0.52, "kind": "shallow acceptor"}]}, "structure": {"cell": {"a": 13.343, "b": 7.507, "c": 7.085}, "sites": [["Ag", "8b", 0.1448, 0.1743, 0], ["Sn", "4a", 0, 0.3425, 0.4975], ["Te", "8b", 0.1694, 0.1762, 0.6142], ["S", "4a", 0, 0.3503, 0.1368]], "relaxed_in": "r²SCAN+rVV10", "starting_structure": "a calculated one from the Alexandria database"}, "ground_state": {"method": "r²SCAN+rVV10", "program": "our DFT code", "energy_above_hull_meV_per_atom": 72, "magnetic_order": "none"}, "notes_on_the_results": {"notes": ["Charges from +1 to −1 were calculated, in a supercell of 48 atoms whose images lie 10.3 Å apart. There, at one mean-value k-point, away from Γ, VASP relaxed six defect structures with PBEsol, and then, with r²SCAN+rVV10, the best at each charge that the defect held. A relaxation stops, often at its first step in the second functional, once it is predicted to gain under 4 meV more in the first or 8 meV in the second, and that gain is counted. One that runs out of steps may have up to 50 meV left. The size correction (after Kumagai and Oba) uses a static permittivity of 12.3 to 13.9 by axis, from our DFT code's perturbation theory with r²SCAN. That functional gives this crystal a direct gap of only 0.28 eV, so the permittivity is a rough one, from a coarse k-mesh that avoids the points of high symmetry.", "VASP then ran HSE06 on two of the defect's structures and on the perfect cell, with the atoms held. Those are the states that were stable in r²SCAN or might become so, and the hybrid hasn't tested any other charge. The valence-band top is the perfect cell's highest level, moved by r²SCAN's step from its k-point to the true top, and the gap of 0.6 eV is HSE06's by our DFT code. These values leave out spin–orbit coupling, which narrows the ground state's gap by 0.04 eV.", "As the Fermi level rises through the gap, the defect's charge goes from 0 to −1. (0/−1) is shallow: no deeper state of its hole was found, and a hydrogen-like model with a calculated band mass of 0.8 free-electron masses binds it by roughly 0.066 eV. No positive state was found to be stable in the gap.", "Counting from the valence-band top, the study from r²SCAN+rVV10's energies, in the same gap, has (0/−1) shallow, about 0.066 eV from the valence-band top by a hydrogen-like model.", "At a charge of −1, its nearest S (at first 2.53 Å away) moves about 0.1 Å inwards, and its 3 nearest Te (at first 2.75 to 2.84 Å away) move about 0.3 Å inwards."], "on_the_method": {"known_error": "This sort of defect wasn't checked systematically, but donors' levels deeper than 0.1 eV were 0.3 eV from measured ones on average, and anion vacancies' 0.5 eV."}}, "run_times": {"this_property": ["Our DFT code, r²SCAN single point, 2 runs (12 atoms): 15 s (36 k-points) and 29 s (120 k-points) on 4 vCPUs (AMD EPYC).", "Our DFT code, r²SCAN single point with band energies (12 atoms, 72 k-points, bands at 85 k-points): 23 s on 16 vCPUs (AMD EPYC).", "Our DFT code, r²SCAN single point with band energies, 2 runs (12 atoms, 72 k-points): 23 s (bands at 4 k-points) and 27 s (bands at 12 k-points) on 4 vCPUs (AMD EPYC).", "Our DFT code, HSE06 single point with band energies, 2 runs (12 atoms, 48 k-points): 3.9 min (bands at 3 k-points) and 4.5 min (bands at 4 k-points) on 16 vCPUs (AMD EPYC).", "Our DFT code, HSE06 single point (12 atoms, 48 k-points): 3.8 min on 16 vCPUs (AMD EPYC).", "Our DFT code, r²SCAN single point with band energies (12 atoms, 64 k-points, bands at 4 k-points): 20 s on 4 vCPUs (AMD EPYC).", "Our DFT code, r²SCAN DFPT permittivity and Born charges with their ground state (12 atoms, 3×3×3 k-mesh): 4.3 min on 16 vCPUs (AMD EPYC).", "Our DFT code, r²SCAN DFPT Γ-point phonons with their ground state (12 atoms, 3×3×3 k-mesh): 34 min on 16 vCPUs (AMD EPYC).", "pydefect, finite-size charge corrections, 8 runs: 2 to 4 s each on 4 vCPUs (AMD EPYC), summing to 23 s.", "Its runs, timed or not, include those on the perfect crystal, and the semilocal search for the defect's structures."]}}